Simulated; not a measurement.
{"formula": "MnF2", "space_group": "P4_2/mnm", "property": "the elastic constants, and the bulk, shear and Young's moduli", "method": {"name": "small strains, starting from the crystal as relaxed in AM05", "program": "VASP 6.6.1", "run_in": "AM05", "as_run": ["VASP strained the relaxed crystal, in AM05."], "in_general": "The cell is strained slightly along each independent direction, its atoms are relaxed, and the elastic constants are read from the stresses, in the ground state's own method and magnetic order. The moduli are Hill's means for a dense polycrystal at 0 K. They say how a perfect crystal gives at first, and nothing of when it yields or breaks. Our DFT code, VASP or ABINIT gives the forces and stresses, and our own scripts fit the constants to them. Outside our DFT code they also relax the atoms, and they correct VASP's stress for its cutoff."}, "notes": ["VASP strained the relaxed crystal, in AM05."], "values": {"bulk_modulus_in_GPa": 87, "shear_modulus_in_GPa": 28, "Young's_modulus_in_GPa": 76}, "structure": {"cell": {"a": 4.891, "c": 3.281}, "sites": [["Mn", "2a", 0, 0, 0], ["F", "4f", 0.3038, 0.3038, 0]], "relaxed_in": "AM05", "starting_structure": "a measured one from the Crystallography Open Database"}, "notes_on_the_results": {"notes": ["Elastic constants in GPa (atoms relaxed under strains of about 1%, x along a and y in the plane of a and b): C₁₁ = 101, C₁₂ = 77.8, C₁₃ = 71.7, C₃₃ = 154, C₄₄ = 26.2, C₆₆ = 63.9.", "A polycrystal, by Hill's mean: bulk modulus 87.5 GPa, shear modulus 28.1 GPa, Young's modulus 76.1 GPa, Poisson's ratio 0.36."]}, "run_times": {"this_calculation": ["The learned potential PET-OMat, finite-difference Hessian to precondition DFT's relaxation, 5 runs (6 atoms): 12 to 14 s each on 4 vCPUs (AMD EPYC), summing to 67 s.", "VASP, AM05 relaxation in a fixed cell for the elastic constants, 5 runs (6 atoms, 216 k-points, spin-polarised, 3 steps): 79 s to 2.7 min each on 16 vCPUs (AMD EPYC), summing to 10 min.", "Together these used 2.8 vCPU-hours."]}}